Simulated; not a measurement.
{"formula": "RbEuMo2O8", "space_group": "P4/nnc", "property": "effective masses", "method": {"name": "r²SCAN without spin–orbit coupling or phonons, as the bare bands' conductivity masses, averaged over each edge's carriers at 300 K", "program": "The DFT code and BoltzTraP2 26.3.1"}, "notes": ["A carrier's mass is the harmonic mean over directions.", "The distance to the next band is the least at one k-point, among the states within 0.1 eV of the edge.", "A density-of-states mass is that of one band with both spins which would hold as many carriers.", "Spin–orbit coupling on its heavy atoms can change the masses markedly.", "The moments are held in their order, which a real crystal may have lost at 300 K. Another order, even of nearly the same energy, can halve or double a heavy mass.", "The remaining notes are on the crystal's structure and ground state.", "r²SCAN puts Eu's filled 4f levels too high, which narrows the gap of a compound of divalent Eu or closes it, and its volume can be 5% too small. It also binds trivalent Eu too weakly, by about 0.6 eV for each Eu atom beyond its usual error, in our test against measurement.", "Beside the open 4f shell of trivalent Ce, Eu or Yb, the gap in r²SCAN usually opens at the 4f levels, and was 4 to 8 times too narrow in our tests on five oxides.", "r²SCAN can choose the wrong magnetic order, or give one to a crystal that really has none."], "caution": "Some of these results are doubtful; see the notes after them.", "values": {"electron_mass_mₑ": 5.2, "electron_masses_by_direction_mₑ": {"in the ab plane": 5.8, "along c": 4.2}, "electron_density_of_states_mass_mₑ": 2.8, "effective_density_of_conduction_states_at_300_K_per_cm3": 1.1e+20, "conduction_bottom_at": "Γ", "distance_to_the_next_conduction_band_of_its_spin_eV": 0.03, "distance_to_the_conduction_bottom_of_the_other_spin_eV": 3.4, "hole_mass_mₑ": 6.2, "hole_masses_by_direction_mₑ": {"in the ab plane": 5.8, "along c": 7.5}, "hole_density_of_states_mass_mₑ": 6.7, "effective_density_of_valence_states_at_300_K_per_cm3": 4.4e+20, "valence_top_at": "A", "distance_to_the_next_valence_band_of_its_spin_eV": 0.0, "distance_to_the_valence_top_of_the_other_spin_eV": 0.13}, "structure": {"origin_choice": 2, "cell": {"a": 6.302, "c": 9.475}, "sites": [["Rb", "2a", 0.25, 0.25, 0.25], ["Eu", "2b", 0.25, 0.25, 0.75], ["Mo", "4d", 0.25, 0.75, 0], ["O", "16k", 0.0527, 0.6405, 0.111]], "relaxed_in": "r²SCAN", "starting_structure": "a guess, made by putting other elements into another crystal's structure, and relaxing or resizing it with learned potentials"}, "ground_state": {"method": "r²SCAN", "program": "dft", "energy_above_hull_meV_per_atom": 0, "magnetic_order": "ferromagnetic", "kind_of_order_is_decided_in_this_method": false}, "notes_on_the_results": {"notes": ["Two bands of one spin meet at the valence top, to within 5 meV.", "The gap of these bands, 0.58 eV, is well under HSE06's, 3.10, so their edges may be other states than the real ones, or have other shapes.", "The remaining notes are on the crystal's structure and ground state.", "Its Eu has a moment of about 6 μB, which marks it as trivalent, or nearly so. The real trivalent ion has no moment in its ground state, since its orbital moment, which is left out here, cancels its spin. r²SCAN also puts its one empty majority-spin 4f level at or just above the Fermi level, which closes any real gap or makes it far too narrow.", "The magnetic order is undecided, since the lowest states are too close to rank with confidence."], "on_the_method": {"known_error": "We have no test on magnets or on bands as narrow as its electrons' and holes', whose masses depend strongly on the functional, and whose real carriers often hop as small polarons."}}, "run_times": {"this_property": ["r²SCAN single point with band energies, 6 runs (24 atoms, 100 k-points, spin-polarised): from 18 s (bands at 1 k-point) to 79 s (bands at 320 k-points) on 16 vCPUs, summing to 3.8 min.", "BoltzTraP2, band interpolation and Boltzmann transport (24 atoms, 17 bands, 172 irreducible k-points): 10 s on 4 vCPUs (AMD EPYC).", "Together these used 61 vCPU-minutes."]}}